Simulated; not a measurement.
{"material": "amorphous Al₂Sn₂O₇ on monolayer WSe₂", "family": "amorphous insulators on monolayer channels", "design": {"channel": "WSe2", "host": "Sn", "guest": "Al", "share": 0.5, "nitrogen": 0}, "what": "one periodic stack of amorphous Al₂Sn₂O₇ and monolayer WSe₂, with two interfaces", "formula": "Al24Sn24W12H8O88Se24", "method": "A stack is periodic, with one perfect trigonal prismatic sheet of 12 formula units between the two faces of a film of the insulator. The film was melted and quenched alone by the learned potential PET-MAD, with every mass set to 25 u, and four hydrogens on each face, which extra anions balance (two H₂O in an oxide). Restraints kept it within 21 Å, the anions apart, and each hydrogen on an anion near its face. That potential, with D3's dispersion, laid the sheet on the film and set the stack's height. Then r²SCAN+rVV10 relaxed its atoms for up to about eight steps at Γ, and r²SCAN at one other k-point lined up the sheet and the film's middle by the potentials at their atoms. The insulator's edges are medians over 6 cells of the glass alone, which PET-MAD quenched and r²SCAN relaxed. They are from PBE0 with 1/ε∞ of exact exchange, in one snapshot of PET-MAD's zero-point and 300 K vibrations. The sheet is cut from the 2H crystal, as r²SCAN+rVV10 relaxes that. Its edges are the free sheet's in HSE06, each moved as spin–orbit coupling moves r²SCAN's. The code is our DFT code, but for the crystal, the spin–orbit shifts and the glass's ε∞, which are VASP's.", "check_against_measurements": {"summary": "This method failed its check, against 20 barriers for holes by photoemission on MoS₂ and WS₂ of one or more layers. A change of insulator was 1.31 eV off (root mean square), where 0.5 was allowed and predicting no change gives 1.28. The values were 1.0 eV off, and the worst, one each of TiO₂ and ZnO, 2.5 eV. Three changes of channel on silica were 0.95 eV off, against 0.57. Six conduction edges by internal photoemission were from 0.4 eV too low to 1.4 eV too high. These figures are from before hydrogen was tethered to the anions in the melt. The channel's gap, which the barrier for electrons subtracts, is unchecked, as are the density, the permittivity and the bonds.", "properties": {}}, "caveats": ["The barriers rest on the dipoles of the film's faces, which the potential and the assumed amount of hydrogen set, and the standard errors leave that out. The potential feels no long-range field, and nothing keeps a film unpolarised. So a stack's barriers are for the film's middle, between faces whose own can differ by 2 eV. An insulator that is grown on a sheet may meet it quite differently, and its screening of the sheet's gap isn't included.", "A stack has a gap if r²SCAN gives it over 0.3 eV at its one k-point. The others are averaged in, and the mean is unsound if they are the majority.", "By our own rule, a cell is partly crystallised if its cations' strongest Bragg peak is over half a perfect crystal's. Glassy ones have 0.15 to 0.4 of it, and some lie between.", "The hybrid's gaps of these glasses can miss those of real films by about 2 eV either way. Silica's is 9.9 eV against a measured 8.9 (Afanas'ev and Stesmans, 2000).", "The quick quench leaves defects in some films, such as molecules of water, or silicon with under four anions."], "this_stack": {"electron_barrier_ev": -1.532, "hole_barrier_ev": 4.107, "r2scan_gap_at_one_k_point_ev": 0.489}, "mean_of_all_stacks": {"electron_barrier_ev": -1.092, "hole_barrier_ev": 3.667, "percent_with_a_gap": 81.25}, "partly_crystallised": false, "strongest_bragg_peak_of_the_cations": 0.203, "closest_pair_across_without_hydrogen": {"atoms": "Se–O", "angstrom": 2.88}, "hydrogens_on_no_anion": 0, "quench_ps": 15.3, "structure_from_learned_potential": {"lattice_angstrom": [[11.424, 0.0, 0.0], [-5.712, 9.894, 0.0], [0.0, 0.0, 27.0]], "sites_fractional": [["W", 0.1843, 0.6781, 0.0639], ["Se", 0.8494, 0.3434, 0.0031], ["Se", 0.8501, 0.3442, 0.1261], ["W", 0.3504, 0.0107, 0.0638], ["Se", 0.0169, 0.6765, 0.0023], ["Se", 0.0173, 0.6776, 0.1254], ["W", 0.184, 0.1773, 0.0637], ["Se", 0.8526, 0.8456, 0.0019], ["Se", 0.8501, 0.8437, 0.1251], ["W", 0.3513, 0.511, 0.0636], ["Se", 0.0172, 0.1784, 0.0024], ["Se", 0.0172, 0.1776, 0.1254], ["W", 0.518, 0.8456, 0.0631], ["Se", 0.1845, 0.5113, 0.0029], ["Se", 0.1851, 0.5114, 0.1255], ["W", 0.5165, 0.3434, 0.0638], ["Se", 0.1841, 0.0108, 0.002], ["Se", 0.1839, 0.0109, 0.1255], ["W", 0.6853, 0.678, 0.0627], ["Se", 0.3504, 0.3439, 0.002], ["Se", 0.3504, 0.3448, 0.1254], ["W", 0.8506, 0.011, 0.0638], ["Se", 0.5175, 0.6778, 0.0015], ["Se", 0.5196, 0.6792, 0.1234], ["W", 0.6832, 0.1775, 0.0644], ["Se", 0.3501, 0.8442, 0.0018], ["Se", 0.3515, 0.8443, 0.1253], ["W", 0.8498, 0.51, 0.0641], ["Se", 0.5175, 0.1772, 0.0022], ["Se", 0.5161, 0.1772, 0.1258], ["W", 0.0179, 0.8444, 0.0637], ["Se", 0.6841, 0.5096, 0.0018], ["Se", 0.6828, 0.5112, 0.1251], ["W", 0.0166, 0.3445, 0.0642], ["Se", 0.685, 0.0125, 0.002], ["Se", 0.6836, 0.0104, 0.1256], ["O", 0.9263, 0.0911, 0.7959], ["O", 0.4555, 0.0061, 0.6451], ["O", 0.4216, 0.1012, 0.781], ["O", 0.6554, 0.2652, 0.3584], ["O", 0.4273, 0.113, 0.3119], ["Al", 0.178, 0.8958, 0.5772], ["O", 0.9833, 0.3265, 0.7124], ["O", 0.3728, 0.5789, 0.4827], ["O", 0.0267, 0.2954, 0.6075], ["O", 0.7495, 0.7468, 0.5119], ["Sn", 0.1499, 0.8442, 0.4485], ["Al", 0.4166, 0.1399, 0.6451], ["Al", 0.322, 0.522, 0.4198], ["Sn", 0.8089, 0.9281, 0.6591], ["Al", 0.9805, 0.9963, 0.764], ["Sn", 0.457, 0.4794, 0.7458], ["O", 0.0189, 0.6344, 0.8219], ["Al", 0.4933, 0.4334, 0.3981], ["O", 0.621, 0.5175, 0.4446], ["Sn", 0.0512, 0.5022, 0.8573], ["O", 0.1621, 0.4844, 0.4001], ["O", 0.2477, 0.8703, 0.7275], ["Sn", 0.2164, 0.7328, 0.6683], ["O", 0.294, 0.1135, 0.6902], ["O", 0.1433, 0.6115, 0.7306], ["O", 0.6445, 0.353, 0.2551], ["Sn", 0.9866, 0.0988, 0.3353], ["Al", 0.7266, 0.2459, 0.5377], ["Al", 0.6206, 0.2341, 0.4249], ["O", 0.4245, 0.6039, 0.2219], ["Sn", 0.3282, 0.1508, 0.3686], ["Sn", 0.6876, 0.7682, 0.8247], ["Sn", 0.4066, 0.7061, 0.2776], ["O", 0.1481, 0.0296, 0.7664], ["O", 0.3882, 0.7441, 0.6458], ["O", 0.4714, 0.4969, 0.6728], ["O", 0.2375, 0.95, 0.5094], ["O", 0.4694, 0.5877, 0.3816], ["O", 0.0832, 0.5228, 0.4962], ["Sn", 0.1698, 0.443, 0.7452], ["Al", 0.0101, 0.3978, 0.6518], ["O", 0.0685, 0.5774, 0.6281], ["Sn", 0.8186, 0.2411, 0.3524], ["Al", 0.1365, 0.9393, 0.7024], ["O", 0.9815, 0.8513, 0.4741], ["O", 0.8269, 0.4239, 0.8636], ["O", 0.8075, 0.8702, 0.5878], ["O", 0.9487, 0.4501, 0.3534], ["O", 0.9309, 0.9744, 0.2791], ["Al", 0.1225, 0.7235, 0.7717], ["Al", 0.6433, 0.768, 0.5571], ["O", 0.736, 0.5467, 0.6323], ["O", 0.3391, 0.3782, 0.4327], ["Sn", 0.0548, 0.3654, 0.5401], ["O", 0.2473, 0.9705, 0.3958], ["O", 0.6305, 0.604, 0.7817], ["O", 0.3199, 0.0836, 0.5891], ["O", 0.8653, 0.2348, 0.5243], ["Al", 0.6895, 0.4549, 0.5], ["O", 0.3026, 0.8298, 0.5713], ["O", 0.1676, 0.2866, 0.5168], ["Sn", 0.6082, 0.0327, 0.6899], ["O", 0.7924, 0.0666, 0.708], ["O", 0.4677, 0.3564, 0.3374], ["O", 0.3502, 0.3724, 0.589], ["O", 0.0026, 0.3734, 0.9133], ["Al", 0.562, 0.2889, 0.3098], ["Sn", 0.4327, 0.1031, 0.5114], ["O", 0.8106, 0.2958, 0.4271], ["O", 0.0045, 0.2803, 0.3184], ["Sn", 0.3135, 0.6959, 0.5214], ["O", 0.6229, 0.2157, 0.7032], ["Al", 0.92, 0.846, 0.5418], ["O", 0.2471, 0.5792, 0.8659], ["O", 0.5424, 0.6233, 0.593], ["O", 0.5247, 0.9332, 0.7492], ["O", 0.4165, 0.8765, 0.2604], ["O", 0.4712, 0.8971, 0.3614], ["Al", 0.487, 0.9126, 0.5951], ["Al", 0.5553, 0.4696, 0.6098], ["O", 0.7488, 0.7446, 0.8898], ["O", 0.2619, 0.3202, 0.7515], ["O", 0.2921, 0.7919, 0.8071], ["O", 0.3602, 0.5818, 0.771], ["O", 0.4754, 0.2594, 0.4181], ["O", 0.0058, 0.7585, 0.7316], ["O", 0.8413, 0.3824, 0.6416], ["O", 0.577, 0.8415, 0.4386], ["O", 0.5973, 0.7819, 0.3023], ["O", 0.5699, 0.0912, 0.5561], ["O", 0.7862, 0.4244, 0.5493], ["O", 0.6475, 0.9498, 0.6306], ["O", 0.5323, 0.7817, 0.8415], ["Sn", 0.3871, 0.4147, 0.5071], ["Sn", 0.615, 0.7917, 0.3745], ["Al", 0.3851, 0.9362, 0.771], ["O", 0.2455, 0.54, 0.5683], ["O", 0.3086, 0.7897, 0.4585], ["O", 0.036, 0.3735, 0.803], ["O", 0.0488, 0.685, 0.4078], ["Al", 0.1057, 0.459, 0.3375], ["Sn", 0.3618, 0.5554, 0.6283], ["O", 0.5415, 0.3113, 0.6341], ["Al", 0.4849, 0.9922, 0.3084], ["Al", 0.5857, 0.2437, 0.7651], ["O", 0.2016, 0.4705, 0.6715], ["O", 0.7843, 0.7832, 0.384], ["Sn", 0.869, 0.2099, 0.7675], ["Al", 0.31, 0.1756, 0.7532], ["O", 0.8181, 0.064, 0.3691], ["O", 0.8564, 0.8306, 0.7863], ["Sn", 0.9754, 0.4958, 0.4307], ["O", 0.9859, 0.9781, 0.6957], ["Sn", 0.8039, 0.7018, 0.4444], ["O", 0.6698, 0.1056, 0.2959], ["O", 0.1718, 0.1711, 0.3542], ["O", 0.0698, 0.9881, 0.5688], ["Al", 0.3628, 0.6891, 0.8232], ["Sn", 0.2127, 0.1782, 0.5662], ["Al", 0.7001, 0.3822, 0.6699], ["O", 0.6259, 0.2778, 0.4904], ["O", 0.7241, 0.2402, 0.7948], ["O", 0.2303, 0.5699, 0.2997], ["O", 0.4829, 0.3232, 0.7619], ["Al", 0.4642, 0.8988, 0.4261], ["O", 0.7387, 0.4748, 0.7269], ["O", 0.9911, 0.7419, 0.5635], ["O", 0.3468, 0.2182, 0.5088], ["O", 0.5691, 0.4601, 0.5396], ["O", 0.5157, 0.8145, 0.5473], ["O", 0.845, 0.5547, 0.4665], ["O", 0.5108, 0.0608, 0.4479], ["O", 0.1478, 0.8572, 0.6436], ["Sn", 0.8032, 0.6707, 0.7326], ["Sn", 0.8989, 0.5622, 0.5991], ["O", 0.7173, 0.753, 0.6931], ["H", 0.5151, 0.6187, 0.2237], ["H", 0.7019, 0.0536, 0.2782], ["H", 0.6761, 0.4459, 0.2474], ["H", 0.8406, 0.8999, 0.2853], ["H", 0.6814, 0.7338, 0.9138], ["H", 0.0806, 0.3625, 0.9168], ["H", 0.7822, 0.3452, 0.8397], ["H", 0.8376, 0.5011, 0.8445]]}, "structure_after_r2scan": {"lattice_angstrom": [[11.424, 0.0, 0.0], [-5.712, 9.894, 0.0], [0.0, 0.0, 27.0]], "sites_fractional": [["W", 0.1662, 0.7431, 0.0816], ["Se", 0.8332, 0.4093, 0.0194], ["Se", 0.833, 0.4091, 0.1435], ["W", 0.332, 0.0755, 0.0809], ["Se", 0.999, 0.7418, 0.0195], ["Se", 0.9992, 0.7425, 0.1434], ["W", 0.1649, 0.2413, 0.0808], ["Se", 0.8321, 0.909, 0.0195], ["Se", 0.8323, 0.9089, 0.1434], ["W", 0.3329, 0.5755, 0.0814], ["Se", 0.998, 0.2422, 0.0196], ["Se", 0.9992, 0.242, 0.1432], ["W", 0.4989, 0.9102, 0.0811], ["Se", 0.1666, 0.5765, 0.0202], ["Se", 0.167, 0.5763, 0.1436], ["W", 0.4978, 0.4082, 0.0811], ["Se", 0.1649, 0.0747, 0.0191], ["Se", 0.1655, 0.0755, 0.143], ["W", 0.6658, 0.743, 0.0814], ["Se", 0.3318, 0.4088, 0.019], ["Se", 0.3304, 0.4067, 0.1425], ["W", 0.832, 0.0754, 0.0815], ["Se", 0.4991, 0.7427, 0.0194], ["Se", 0.4989, 0.7443, 0.1426], ["W", 0.6663, 0.2432, 0.0815], ["Se", 0.3319, 0.9089, 0.0191], ["Se", 0.3326, 0.9102, 0.1432], ["W", 0.8329, 0.5753, 0.0815], ["Se", 0.4995, 0.2425, 0.0193], ["Se", 0.4981, 0.2418, 0.143], ["W", 0.9986, 0.9086, 0.0813], ["Se", 0.6659, 0.5758, 0.0197], ["Se", 0.6651, 0.5751, 0.143], ["W", 0.9992, 0.4093, 0.0815], ["Se", 0.6661, 0.0767, 0.0195], ["Se", 0.6654, 0.0759, 0.1434], ["O", 0.9295, 0.0745, 0.7913], ["O", 0.4576, 0.9883, 0.6404], ["O", 0.4226, 0.0839, 0.7761], ["O", 0.6587, 0.2439, 0.355], ["O", 0.4341, 0.0945, 0.3059], ["Al", 0.1816, 0.8788, 0.5728], ["O", 0.9869, 0.3076, 0.7085], ["O", 0.3759, 0.5605, 0.478], ["O", 0.0274, 0.2777, 0.6031], ["O", 0.7528, 0.7281, 0.5077], ["Sn", 0.1546, 0.8274, 0.4439], ["Al", 0.419, 0.1224, 0.6405], ["Al", 0.3263, 0.5036, 0.415], ["Sn", 0.8112, 0.9111, 0.6545], ["Al", 0.9824, 0.9786, 0.7594], ["Sn", 0.4592, 0.4622, 0.7407], ["O", 0.0224, 0.621, 0.8174], ["Al", 0.4971, 0.4127, 0.3937], ["O", 0.6263, 0.4964, 0.4399], ["Sn", 0.0549, 0.4913, 0.8543], ["O", 0.1663, 0.4676, 0.3957], ["O", 0.2496, 0.8533, 0.7229], ["Sn", 0.22, 0.7161, 0.6642], ["O", 0.2959, 0.0963, 0.6853], ["O", 0.1463, 0.5944, 0.7266], ["O", 0.6725, 0.3447, 0.2558], ["Sn", 0.994, 0.0901, 0.3271], ["Al", 0.7301, 0.2267, 0.5328], ["Al", 0.6247, 0.2151, 0.4205], ["O", 0.4399, 0.5557, 0.233], ["Sn", 0.3337, 0.1317, 0.3622], ["Sn", 0.6911, 0.7468, 0.8218], ["Sn", 0.4207, 0.6885, 0.2727], ["O", 0.1498, 0.0116, 0.7614], ["O", 0.3908, 0.7259, 0.6417], ["O", 0.4743, 0.4788, 0.6678], ["O", 0.2418, 0.9325, 0.5049], ["O", 0.4743, 0.5684, 0.3771], ["O", 0.0874, 0.5056, 0.4919], ["Sn", 0.1716, 0.426, 0.7426], ["Al", 0.0142, 0.3805, 0.6482], ["O", 0.0723, 0.5605, 0.6242], ["Sn", 0.8271, 0.2298, 0.3473], ["Al", 0.1385, 0.922, 0.6979], ["O", 0.9861, 0.8331, 0.4701], ["O", 0.8286, 0.4006, 0.8579], ["O", 0.8106, 0.8529, 0.5834], ["O", 0.9541, 0.4372, 0.3493], ["O", 0.9313, 0.9678, 0.2707], ["Al", 0.1248, 0.7069, 0.7672], ["Al", 0.6462, 0.7505, 0.5526], ["O", 0.7385, 0.5284, 0.6273], ["O", 0.3436, 0.3603, 0.4285], ["Sn", 0.0571, 0.347, 0.5358], ["O", 0.253, 0.9543, 0.3919], ["O", 0.6324, 0.5854, 0.7768], ["O", 0.3219, 0.0662, 0.5847], ["O", 0.8688, 0.2154, 0.5185], ["Al", 0.6936, 0.4363, 0.4958], ["O", 0.3052, 0.8113, 0.5668], ["O", 0.1707, 0.2693, 0.5126], ["Sn", 0.6109, 0.0153, 0.685], ["O", 0.7946, 0.0484, 0.7035], ["O", 0.4741, 0.3365, 0.3332], ["O", 0.3535, 0.3542, 0.5845], ["O", 0.0202, 0.4186, 0.9215], ["Al", 0.5702, 0.2708, 0.3052], ["Sn", 0.4362, 0.0864, 0.5056], ["O", 0.8166, 0.2816, 0.4228], ["O", 0.014, 0.2725, 0.3118], ["Sn", 0.3172, 0.6779, 0.5167], ["O", 0.6235, 0.1975, 0.698], ["Al", 0.9234, 0.8288, 0.5374], ["O", 0.2496, 0.5543, 0.855], ["O", 0.5435, 0.6049, 0.5879], ["O", 0.5244, 0.9135, 0.7435], ["O", 0.432, 0.8584, 0.2544], ["O", 0.4806, 0.887, 0.3566], ["Al", 0.4897, 0.896, 0.5901], ["Al", 0.557, 0.4514, 0.6051], ["O", 0.7582, 0.7171, 0.8839], ["O", 0.264, 0.3035, 0.7479], ["O", 0.2959, 0.7762, 0.8026], ["O", 0.3661, 0.5681, 0.7633], ["O", 0.4768, 0.2368, 0.414], ["O", 0.0078, 0.7407, 0.7263], ["O", 0.8452, 0.3657, 0.6381], ["O", 0.5797, 0.8212, 0.4341], ["O", 0.6117, 0.772, 0.2991], ["O", 0.5717, 0.0737, 0.5514], ["O", 0.7905, 0.4051, 0.5451], ["O", 0.6496, 0.9321, 0.6257], ["O", 0.5384, 0.7675, 0.8343], ["Sn", 0.3912, 0.3973, 0.5027], ["Sn", 0.6211, 0.7718, 0.3707], ["Al", 0.3874, 0.9195, 0.7663], ["O", 0.2486, 0.5224, 0.5639], ["O", 0.3132, 0.7723, 0.4537], ["O", 0.033, 0.357, 0.7999], ["O", 0.053, 0.6678, 0.4038], ["Al", 0.1126, 0.4494, 0.3324], ["Sn", 0.3635, 0.537, 0.6242], ["O", 0.5438, 0.2935, 0.6294], ["Al", 0.496, 0.9761, 0.302], ["Al", 0.5864, 0.2255, 0.7599], ["O", 0.2038, 0.4514, 0.6678], ["O", 0.789, 0.7631, 0.3807], ["Sn", 0.8714, 0.1927, 0.7637], ["Al", 0.3114, 0.1583, 0.7485], ["O", 0.8336, 0.0593, 0.3658], ["O", 0.8567, 0.8132, 0.7809], ["Sn", 0.9803, 0.4791, 0.4267], ["O", 0.9883, 0.9608, 0.6908], ["Sn", 0.809, 0.683, 0.4408], ["O", 0.6794, 0.0971, 0.29], ["O", 0.1759, 0.1481, 0.347], ["O", 0.0733, 0.971, 0.5638], ["Al", 0.3689, 0.6738, 0.8163], ["Sn", 0.2163, 0.1608, 0.5616], ["Al", 0.7025, 0.3651, 0.6653], ["O", 0.6299, 0.2598, 0.486], ["O", 0.7227, 0.2178, 0.7892], ["O", 0.2413, 0.5681, 0.298], ["O", 0.4849, 0.3057, 0.7557], ["Al", 0.469, 0.881, 0.4209], ["O", 0.7423, 0.4579, 0.7221], ["O", 0.9944, 0.7242, 0.5595], ["O", 0.3493, 0.2002, 0.5044], ["O", 0.5725, 0.441, 0.535], ["O", 0.5185, 0.7972, 0.5426], ["O", 0.8507, 0.5377, 0.4635], ["O", 0.5174, 0.0421, 0.4441], ["O", 0.1514, 0.8402, 0.639], ["Sn", 0.8054, 0.6534, 0.728], ["Sn", 0.9025, 0.5441, 0.5949], ["O", 0.7207, 0.7341, 0.6871], ["H", 0.5355, 0.586, 0.2312], ["H", 0.7131, 0.0746, 0.2608], ["H", 0.6832, 0.423, 0.2389], ["H", 0.8365, 0.8999, 0.2751], ["H", 0.7014, 0.7097, 0.9117], ["H", 0.1068, 0.4339, 0.9332], ["H", 0.7832, 0.3239, 0.8338], ["H", 0.8307, 0.4773, 0.8414]]}, "definitions": "The barrier for holes is the channel's valence edge less the insulator's, and that for electrons is the insulator's conduction edge less the channel's. By our own rule, the glass's valence edge passes over one filled level for every 20 anions, which in oxides usually puts it 0.2 to 0.7 eV under the highest, and with nitrogen can put it further. Its conduction edge passes over up to as many empty levels that are spread over fewer than ten atoms.", "run_times": ["r²SCAN and HSE06 on the channel in our DFT code, 2 runs (3 to 12 atoms): 24 to 45 s each on 16 vCPUs (AMD EPYC, Intel Xeon).", "melt, quench and vibrations of the glass with PET-MAD, 6 runs (121 atoms): 2,527 to 3,013 s each on 4 vCPUs (AMD EPYC).", "r²SCAN relaxation of the glass in our DFT code, 6 runs (121 atoms): 102 to 208 s each on 16 vCPUs (AMD EPYC, Intel Xeon).", "levels of the glass in our DFT code, once with HSE06 and twice with dielectric-dependent PBE0, 6 runs (121 atoms): 276 to 430 s each on 16 vCPUs (AMD EPYC, Intel Xeon).", "melt and quench of the film with PET-MAD, 16 runs (144 atoms): 839 to 2,381 s each on 4 vCPUs (AMD EPYC, Intel Xeon).", "relaxation of the sheet on the film with PET-MAD and D3, 16 runs (180 atoms): 289 to 838 s each on 4 vCPUs (AMD EPYC, Intel Xeon).", "r²SCAN+rVV10 relaxation of the stack in our DFT code, 16 runs (180 atoms): 81 to 252 s each on 16 vCPUs (AMD EPYC, Intel Xeon)."]}